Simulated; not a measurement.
{"formula": "Ru", "space_group": "P6_3/mmc", "property": "formation and cohesive energy", "units": {"cohesive energy": "eV per atom"}, "notes": ["The measured volume is a single paper's, mostly at room temperature, and other papers' can differ from it by 1 or 2%.", "These energies are for 0 K, without zero-point motion, and without spin–orbit coupling unless their method names it.", "The starting structure is a measured one from the Crystallography Open Database, with 2 atoms in the primitive cell.", "A method without structure_from relaxed the crystal itself. Its time sums all of its runs on this crystal, with any search of magnetic orders. A method with structure_from starts from that ground state, whose runs its time leaves out, and so does one with relaxed_again_from, which then relaxes the crystal by its own method. Runs on elements and free atoms, which many crystals share, are mostly left out too. Machines differ, so like runs' times can differ severalfold. K-points are counted before symmetry."], "calculated": {"meta-GGAs": [{"method": "r²SCAN", "program": "our DFT code", "values": {"cohesive energy": 6.3}, "volume_above_measured_percent": -0.6, "vCPU_hours": 0.088, "longest_run": "Our DFT code, r²SCAN relaxation (2 atoms, 9,216 k-points, 4 steps): 26 s on 4 vCPUs (Intel Xeon)"}, {"method": "r²SCAN", "program": "VASP 6.6.1", "values": {"cohesive energy": 6.29}, "volume_above_measured_percent": -0.6}, {"method": "r²SCAN+rVV10", "program": "our DFT code", "values": {"cohesive energy": 6.69}, "volume_above_measured_percent": -1.4, "vCPU_hours": 0.089, "longest_run": "Our DFT code, r²SCAN+rVV10 relaxation (2 atoms, 3,888 k-points, 5 steps): 12 s on 4 vCPUs (AMD EPYC)"}]}}